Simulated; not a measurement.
{"formula": "Na2W2O7", "space_group": "Cmce", "property": "relaxed structure and ground state", "method": {"name": "BLYP", "program": "dft", "in_general": "The crystal is relaxed with density functional theory in a plane-wave PAW code, using BLYP, a GGA functional, with spin. DFT starts from a learned potential's guess (PET-MAD or PET-OMat) where that lies near the starting structure, and from the starting structure too where the guess goes far. A few collinear magnetic orders are tried wherever a moment survives, and the relaxation keeps the starting symmetry unless such an order lowers it. All this is at 0 K, for perfectly ordered crystals, without zero-point energy, spin–orbit coupling, a Hubbard U or long-range dispersion forces."}, "structure": {"cell": {"a": 7.328, "b": 12.221, "c": 15.268}, "sites": [["Na", "8d", 0.2485, 0, 0], ["Na", "8f", 0, 0.1696, 0.3494], ["W", "8e", 0.25, 0.4135, 0.25], ["W", "8f", 0, 0.247, 0.586], ["O", "8f", 0, 0.1241, 0.0326], ["O", "8f", 0, 0.1242, 0.7793], ["O", "8f", 0, 0.1416, 0.5039], ["O", "16g", 0.2043, 0.0043, 0.337], ["O", "16g", 0.2019, 0.2321, 0.6548]], "relaxed_in": "BLYP", "starting_structure": "a measured one from the Crystallography Open Database", "before_relaxation": {"space_group": "Cmce", "cell": {"a": 7.216, "b": 11.899, "c": 14.716}, "sites": [["Na", "8d", 0.2493, 0, 0], ["Na", "8f", 0, 0.1741, 0.3443], ["W", "8e", 0.25, 0.4139, 0.25], ["W", "8f", 0, 0.2469, 0.5854], ["O", "8f", 0, 0.1245, 0.0289], ["O", "8f", 0, 0.1256, 0.7816], ["O", "8f", 0, 0.141, 0.5019], ["O", "16g", 0.1991, 0.0073, 0.3361], ["O", "16g", 0.2042, 0.2323, 0.6554]]}}, "values": {"volume_Å3_per_atom": 15.54, "density_g_per_cm3": 5.11, "formation_energy_eV_per_atom": -2.365, "band_gap_eV": 3.79, "least_direct_gap_eV": 3.8, "magnetic_order": "none"}, "measured": ["Measured at an unlisted temperature: a = 7.216 Å, b = 11.899 Å and c = 14.716 Å (Okada et al., Acta Crystallographica B 31, 1200, 1975; COD 2106575). The relaxed volume is 8.2% larger. In the measured cell, the relaxed fractional coordinates put every atom within 0.10 Å of its measured place."], "notes_on_the_results": {"notes": ["Relaxed Na₂W₂O₇: space group Cmce, 44 atoms in the primitive cell, 15.54 Å³ per atom, 5.11 g/cm³", "Neighbours: Na1 has 6 O (2 at 2.42, 2 at 2.51 and 2 at 2.53 Å) [NaO₆ octahedron, angles 82 to 109°]. Na2 has 6 O at 2.38 to 2.74 Å. W1 has 6 O (2 at 1.76, 2 at 1.94 and 2 at 2.32 Å) [WO₆ octahedron, uneven bonds, angles 79 to 102°]. W2 has 4 O (1 at 1.77, 1 at 1.80 and 2 at 1.82 Å) [WO₄ tetrahedron]. O1 and O4 have 1 W at 1.76 to 1.77 Å and 2 Na at 2.42 to 2.52 Å. O2 has 2 W at 1.94 Å (141° apart) and 1 Na at 2.74 Å. O3 has 1 W at 1.80 Å and 3 Na (1 at 2.38 and 2 at 2.53 Å). O5 has 2 W at 1.82 and 2.32 Å and 1 Na at 2.49 Å. The shortest Na–Na distance is 3.60 Å, W–W 3.66 Å and Na–W 3.73 Å.", "Formation energy: −2.365 eV per atom, from bcc Na (space group Im-3m), bcc W (space group Im-3m) and O₂ molecules.", "Magnetism: no moments survive from a start with parallel spins.", "Band gap (BLYP): 3.79 eV, indirect, from the zone-boundary point k = (0, 1, 0) to a point near k = (0.48, 0.07, 0.12). The least direct gap is 3.80 eV, at a point near k = (0.49, 0.02, 0.17). Here k is in the reciprocal axes of the conventional cell."]}, "run_times": {"this_calculation": ["The learned potential PET-MAD, first guess at the structure, which DFT may not use (44 atoms): 14 s on 4 vCPUs (AMD EPYC).", "BLYP single point (44 atoms, 16 k-points, spin-polarised): 24 s on 4 vCPUs (AMD EPYC).", "BLYP single point (44 atoms, 60 k-points): 14 s on 16 vCPUs (AMD EPYC).", "BLYP relaxation (44 atoms, 16 k-points, 8 steps): 14 s on 16 vCPUs (AMD EPYC).", "BLYP single point with band energies, 3 runs (44 atoms, 16 k-points): from 9 s (bands at 14 k-points) to 25 s (bands at 48 k-points) on 16 vCPUs (AMD EPYC), summing to 56 s.", "Together these used 25 vCPU-minutes."]}}